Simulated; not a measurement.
{"material": "amorphous Ga₀.₉Ta₀.₁O₁.₆ on 4H-SiC", "family": "amorphous insulators on GaN and silicon carbide", "design": {"channel": "4H-SiC", "host": "Ga", "guest": "Ta", "share": 0.1, "nitrogen": 0}, "what": "one cell of amorphous Ga₀.₉Ta₀.₁O₁.₆", "formula": "Ga41Ta5O74", "method": "Quenched from the melt with the learned potential PET-MAD, which also gave the vibrations, and relaxed with its cell in r²SCAN (our DFT code). The gap with vibrations is from one snapshot, so its difference from the gap at rest is noisy. A gap is at Γ. It passes over one filled level for every 20 anions, and up to as many empty ones that are spread over fewer than ten atoms. The optical permittivity is from r²SCAN in VASP.", "check_against_measurements": {"summary": "Barriers for holes were compared with 18 photoemission values from three groups, mostly of simple oxides on GaN. A change of insulator within one group's values was 0.63 eV off, against 1.03 eV for predicting no change, but among the metal oxides alone it was hardly better than predicting no change. Barriers for electrons failed the same check (1.6 eV off, no better than no change), and oxynitrides, the interface's own dipole and the other properties are unchecked.", "properties": {"barrier for holes": {"bar": "missed, with an error in a change of 0.63 eV, where 0.5 was allowed and predicting no change gives 1.03", "least_change_taken_as_resolved": "0.65 eV"}}, "failed": {"barrier for electrons": "an error in a change of 1.63 eV, against a bar of 0.50 and 1.60 for predicting no change"}}, "known_limit": "Against 12 measured cases on GaN and SiC, ten of this method's conduction edges were within about 0.8 eV, as often high as low. MgO's was about 3 eV too low, and that of an oxide of Al and Ti 1.5 eV too high. So a change in the barrier for electrons between insulators was no better than predicting none.", "caveats": ["By our own rule, a cell is partly crystallised if its cations' strongest Bragg peak is over half a perfect crystal's. Glassy ones have 0.15 to 0.4 of it, and some lie between.", "The hybrid's gaps of these glasses can miss those of real films by about 2 eV either way. Silica's is 9.9 eV against a measured 8.9 (Afanas'ev and Stesmans, 2000), and MgO's barriers on GaN are 2.3 eV for holes and 0.1 for electrons, against a measured 1.2 and 2.8 (Supardan and colleagues, 2019)."], "quench_ps": 15.0, "partly_crystallised": false, "density_g_cm3": 5.603, "optical_permittivity_zz": 3.607, "gap_ev": {"r2scan": 2.887, "hse06": 4.063, "dielectric_dependent_pbe0": 5.082, "dielectric_dependent_pbe0_with_vibrations": 4.992}, "cations": {"Ga": {"anions_around": 4.512, "median_bond_angstrom": 1.89}, "Ta": {"anions_around": 6.0, "median_bond_angstrom": 2.008}}, "largest_force_left_ev_angstrom": 0.049, "structure_from_learned_potential": {"lattice_angstrom": [[11.394, 0.0, 0.0], [0.0, 11.394, 0.0], [0.0, 0.0, 11.394]], "sites_fractional": [["O", 0.6763, 0.8362, 0.1567], ["Ga", 0.9217, 0.5818, 0.4491], ["O", 0.8121, 0.3747, 0.6691], ["O", 0.0617, 0.5414, 0.1478], ["Ga", 0.4976, 0.5875, 0.1227], ["O", 0.7368, 0.1632, 0.2626], ["Ga", 0.0828, 0.6932, 0.7935], ["O", 0.0151, 0.6971, 0.9321], ["O", 0.1578, 0.2431, 0.5124], ["Ga", 0.7645, 0.8101, 0.7913], ["O", 0.8587, 0.4435, 0.9847], ["O", 0.4997, 0.107, 0.8629], ["O", 0.6328, 0.2788, 0.0297], ["Ta", 0.7218, 0.018, 0.1858], ["O", 0.4108, 0.9474, 0.2335], ["O", 0.9282, 0.7465, 0.4594], ["O", 0.4325, 0.4587, 0.2029], ["O", 0.4574, 0.7368, 0.1938], ["Ga", 0.1114, 0.1689, 0.3066], ["Ga", 0.9048, 0.4964, 0.1366], ["O", 0.8387, 0.1996, 0.8666], ["O", 0.6239, 0.9869, 0.3282], ["O", 0.2891, 0.7256, 0.5952], ["O", 0.0104, 0.8108, 0.1499], ["O", 0.0042, 0.5514, 0.7306], ["Ga", 0.8807, 0.044, 0.9069], ["Ga", 0.7533, 0.5798, 0.9571], ["O", 0.9609, 0.1622, 0.377], ["Ga", 0.5351, 0.8486, 0.299], ["Ga", 0.0806, 0.6895, 0.0724], ["O", 0.5942, 0.4108, 0.4225], ["Ga", 0.3229, 0.7188, 0.9344], ["O", 0.0337, 0.4791, 0.4795], ["Ga", 0.183, 0.978, 0.9237], ["Ga", 0.5849, 0.8078, 0.0219], ["O", 0.0815, 0.8119, 0.685], ["O", 0.4325, 0.5942, 0.4334], ["Ga", 0.3909, 0.1065, 0.2454], ["O", 0.351, 0.3378, 0.4575], ["Ga", 0.2455, 0.8697, 0.685], ["O", 0.0934, 0.1525, 0.1423], ["O", 0.2633, 0.118, 0.3515], ["O", 0.4623, 0.1023, 0.4964], ["Ga", 0.7364, 0.0525, 0.6026], ["O", 0.6892, 0.4566, 0.8521], ["Ga", 0.6887, 0.3378, 0.5512], ["O", 0.658, 0.8803, 0.8896], ["Ga", 0.0042, 0.9624, 0.673], ["O", 0.799, 0.5969, 0.5619], ["Ga", 0.3247, 0.5911, 0.6768], ["Ga", 0.3226, 0.4298, 0.9414], ["O", 0.2293, 0.1365, 0.9136], ["O", 0.4435, 0.8373, 0.9511], ["O", 0.5995, 0.0384, 0.0789], ["O", 0.2509, 0.5001, 0.339], ["Ga", 0.8396, 0.5355, 0.7092], ["Ga", 0.1847, 0.1924, 0.7655], ["O", 0.2128, 0.3684, 0.8419], ["O", 0.4952, 0.2191, 0.2913], ["O", 0.3758, 0.1625, 0.0937], ["O", 0.8295, 0.3723, 0.2086], ["O", 0.8336, 0.6399, 0.0914], ["Ga", 0.5456, 0.4472, 0.782], ["Ta", 0.4378, 0.4477, 0.3648], ["O", 0.8057, 0.3741, 0.4343], ["O", 0.5706, 0.3196, 0.673], ["O", 0.8743, 0.959, 0.2589], ["Ga", 0.8984, 0.2462, 0.7171], ["O", 0.4783, 0.8388, 0.4559], ["O", 0.7015, 0.794, 0.6459], ["Ga", 0.5224, 0.1682, 0.0159], ["Ga", 0.4619, 0.2225, 0.7539], ["Ga", 0.1162, 0.4377, 0.7376], ["O", 0.1963, 0.9459, 0.0936], ["O", 0.4469, 0.3458, 0.8689], ["O", 0.6964, 0.1785, 0.5042], ["O", 0.2354, 0.6218, 0.8139], ["O", 0.4096, 0.9041, 0.7124], ["O", 0.0276, 0.9998, 0.9638], ["O", 0.6099, 0.6469, 0.0073], ["Ga", 0.7222, 0.4592, 0.3154], ["Ga", 0.4626, 0.9573, 0.5685], ["O", 0.8008, 0.943, 0.4962], ["Ga", 0.2215, 0.2045, 0.0579], ["Ga", 0.1804, 0.9335, 0.4218], ["O", 0.1313, 0.0341, 0.7457], ["O", 0.0864, 0.9904, 0.2997], ["O", 0.8756, 0.9306, 0.7872], ["Ta", 0.0178, 0.9697, 0.1382], ["O", 0.6793, 0.7519, 0.365], ["O", 0.8474, 0.0235, 0.0634], ["O", 0.6007, 0.0062, 0.6695], ["O", 0.3238, 0.1939, 0.6763], ["O", 0.6352, 0.5605, 0.2224], ["O", 0.4742, 0.568, 0.7148], ["O", 0.0523, 0.2854, 0.7241], ["O", 0.2772, 0.9659, 0.5466], ["Ga", 0.3003, 0.8362, 0.18], ["Ga", 0.1818, 0.4454, 0.2014], ["Ga", 0.7413, 0.689, 0.2175], ["Ga", 0.5876, 0.1389, 0.3903], ["O", 0.845, 0.5791, 0.3076], ["O", 0.3929, 0.5686, 0.9851], ["O", 0.2463, 0.8029, 0.343], ["O", 0.7994, 0.6549, 0.818], ["O", 0.042, 0.9626, 0.5131], ["O", 0.2415, 0.715, 0.0818], ["O", 0.2248, 0.4732, 0.6148], ["Ga", 0.8505, 0.2617, 0.3259], ["Ga", 0.9311, 0.0004, 0.4044], ["O", 0.1172, 0.3329, 0.3017], ["O", 0.2409, 0.3672, 0.0734], ["Ga", 0.3132, 0.1725, 0.5074], ["Ga", 0.5202, 0.9473, 0.8211], ["Ga", 0.3538, 0.7337, 0.4476], ["Ga", 0.7536, 0.3255, 0.9452], ["Ta", 0.7711, 0.7719, 0.5009], ["Ta", 0.1749, 0.3985, 0.4622], ["O", 0.234, 0.8431, 0.855], ["O", 0.8851, 0.1038, 0.6454]]}, "structure_after_r2scan": {"lattice_angstrom": [[11.431, 0.028, 0.054], [0.028, 11.149, 0.045], [0.054, 0.045, 11.505]], "sites_fractional": [["O", 0.6788, 0.8382, 0.1554], ["Ga", 0.921, 0.5809, 0.4468], ["O", 0.8126, 0.3752, 0.6704], ["O", 0.0612, 0.5393, 0.149], ["Ga", 0.4989, 0.5861, 0.1212], ["O", 0.7315, 0.1688, 0.2658], ["Ga", 0.0858, 0.6933, 0.7965], ["O", 0.0181, 0.6932, 0.9343], ["O", 0.1568, 0.2401, 0.5132], ["Ga", 0.762, 0.8112, 0.7872], ["O", 0.8608, 0.4383, 0.9819], ["O", 0.4986, 0.1081, 0.8625], ["O", 0.6328, 0.2767, 0.0307], ["Ta", 0.7201, 0.022, 0.1857], ["O", 0.4101, 0.9497, 0.2355], ["O", 0.9242, 0.7502, 0.4581], ["O", 0.4286, 0.4577, 0.2008], ["O", 0.4576, 0.738, 0.1923], ["Ga", 0.1091, 0.1674, 0.3057], ["Ga", 0.9073, 0.4918, 0.1292], ["O", 0.8388, 0.1969, 0.865], ["O", 0.6206, 0.9901, 0.3263], ["O", 0.2887, 0.7295, 0.596], ["O", 0.0073, 0.8077, 0.1501], ["O", 0.0063, 0.5524, 0.7309], ["Ga", 0.881, 0.0392, 0.9077], ["Ga", 0.7537, 0.5797, 0.9564], ["O", 0.9597, 0.1594, 0.3777], ["Ga", 0.533, 0.8488, 0.3013], ["Ga", 0.0833, 0.6883, 0.0725], ["O", 0.5971, 0.4087, 0.4209], ["Ga", 0.3256, 0.7181, 0.9351], ["O", 0.0365, 0.4821, 0.4806], ["Ga", 0.184, 0.9728, 0.9313], ["Ga", 0.5861, 0.8142, 0.0225], ["O", 0.0831, 0.8115, 0.6861], ["O", 0.4339, 0.588, 0.4336], ["Ga", 0.3899, 0.1115, 0.2478], ["O", 0.3494, 0.3345, 0.4562], ["Ga", 0.2426, 0.8793, 0.6863], ["O", 0.0906, 0.1536, 0.1424], ["O", 0.2598, 0.1126, 0.3507], ["O", 0.4627, 0.1033, 0.4948], ["Ga", 0.7367, 0.0529, 0.6004], ["O", 0.6868, 0.4561, 0.8565], ["Ga", 0.6911, 0.342, 0.5521], ["O", 0.6581, 0.8834, 0.8868], ["Ga", 0.0049, 0.9639, 0.6713], ["O", 0.7991, 0.5958, 0.5621], ["Ga", 0.3255, 0.5923, 0.6771], ["Ga", 0.3205, 0.4316, 0.9375], ["O", 0.2281, 0.133, 0.9169], ["O", 0.4445, 0.8409, 0.9503], ["O", 0.5975, 0.0363, 0.0789], ["O", 0.2527, 0.5018, 0.3388], ["Ga", 0.8446, 0.5369, 0.708], ["Ga", 0.1877, 0.1926, 0.7696], ["O", 0.2138, 0.3637, 0.8396], ["O", 0.4908, 0.2288, 0.2949], ["O", 0.3751, 0.1656, 0.0958], ["O", 0.8314, 0.3731, 0.2108], ["O", 0.8322, 0.6368, 0.0899], ["Ga", 0.5467, 0.4518, 0.7838], ["Ta", 0.4405, 0.4396, 0.3612], ["O", 0.8096, 0.3788, 0.4358], ["O", 0.5722, 0.3244, 0.6728], ["O", 0.8709, 0.9607, 0.2581], ["Ga", 0.9, 0.245, 0.7176], ["O", 0.4768, 0.8373, 0.4576], ["O", 0.6992, 0.7943, 0.6438], ["Ga", 0.5196, 0.1679, 0.0137], ["Ga", 0.4627, 0.2246, 0.751], ["Ga", 0.1189, 0.4368, 0.7357], ["O", 0.1958, 0.9445, 0.0973], ["O", 0.4462, 0.3469, 0.8671], ["O", 0.6963, 0.1809, 0.5036], ["O", 0.2368, 0.6149, 0.8156], ["O", 0.407, 0.9075, 0.7117], ["O", 0.027, 0.9944, 0.9656], ["O", 0.6108, 0.6496, 0.0071], ["Ga", 0.7235, 0.4613, 0.3151], ["Ga", 0.4669, 0.9566, 0.5696], ["O", 0.7981, 0.9435, 0.4929], ["Ga", 0.2203, 0.2043, 0.0584], ["Ga", 0.1832, 0.9366, 0.4195], ["O", 0.1345, 0.0322, 0.7432], ["O", 0.0821, 0.9853, 0.299], ["O", 0.8787, 0.9268, 0.788], ["Ta", 0.0137, 0.9697, 0.1391], ["O", 0.6751, 0.7532, 0.3637], ["O", 0.8469, 0.0281, 0.0644], ["O", 0.6007, 0.0077, 0.6691], ["O", 0.3251, 0.1927, 0.6779], ["O", 0.634, 0.5604, 0.2212], ["O", 0.4749, 0.5752, 0.7166], ["O", 0.0527, 0.2833, 0.725], ["O", 0.276, 0.976, 0.5451], ["Ga", 0.3024, 0.8346, 0.1826], ["Ga", 0.1863, 0.4476, 0.2021], ["Ga", 0.7417, 0.69, 0.2162], ["Ga", 0.587, 0.1447, 0.3904], ["O", 0.8416, 0.5846, 0.3097], ["O", 0.3965, 0.5685, 0.9832], ["O", 0.249, 0.8018, 0.3449], ["O", 0.8015, 0.6547, 0.817], ["O", 0.0438, 0.961, 0.5124], ["O", 0.2434, 0.7127, 0.0828], ["O", 0.2271, 0.4729, 0.6141], ["Ga", 0.8499, 0.2615, 0.3294], ["Ga", 0.9324, 0.9926, 0.4036], ["O", 0.1211, 0.3327, 0.3027], ["O", 0.2374, 0.3704, 0.0697], ["Ga", 0.3073, 0.1606, 0.5127], ["Ga", 0.5172, 0.9465, 0.8204], ["Ga", 0.3536, 0.7289, 0.4495], ["Ga", 0.7528, 0.3221, 0.944], ["Ta", 0.7662, 0.769, 0.4986], ["Ta", 0.1774, 0.3985, 0.4623], ["O", 0.2344, 0.8398, 0.8561], ["O", 0.8854, 0.1021, 0.6435]]}, "run_times": ["r²SCAN and HSE06 on the channel's crystal in our DFT code (8 atoms): 8 s on 16 vCPUs (Intel Xeon).", "melt, quench and vibrations of the glass with PET-MAD, 6 runs (120 atoms): 2,611 to 5,065 s each on 4 vCPUs (AMD EPYC).", "r²SCAN relaxation of the glass in our DFT code, 6 runs (120 atoms): 136 to 478 s each on 16 vCPUs (AMD EPYC, Intel Xeon).", "levels of the glass in our DFT code, once with HSE06 and twice with dielectric-dependent PBE0, 6 runs (120 atoms): 366 to 683 s each on 16 vCPUs (AMD EPYC).", "melt and quench of the insulator on the channel with PET-MAD, 10 runs (289 atoms): 728 to 1,948 s each on 16 vCPUs (AMD EPYC, Intel Xeon).", "r²SCAN relaxation of the stack in our DFT code, 10 runs (385 atoms): 192 to 525 s each on 16 vCPUs (AMD EPYC, Intel Xeon)."]}